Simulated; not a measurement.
{"material": "amorphous Hf₇₀La₃₀ oxynitride with 50% N", "nominal_atomic_percent": {"Hf": 28.23, "La": 12.1, "N": 29.84, "O": 29.84}, "how_its_cells_were_made": "The learned potential PET-MAD-S 1.6 cooled 6 melts of about 101 atoms (starting temperature 4400 to 4500 K) at 97 to 99 K/ps, with its pressure corrected to DFT's, to 45% of their starting temperature, and then to 300 K in a few ps. VASP, in r²SCAN+rVV10 without spin, then relaxed each glass's atoms and volume at 0 K. Springs kept the hot anions from pairing. So fast a quench leaves more disorder than a real glass has, and the composition may really crystallise or unmix.", "cell": "Number 1 of 6. One cell's values scatter about the glass's.", "atoms_in_the_cell": {"Hf": 28, "La": 12, "N": 30, "O": 29}, "structure": {"method": "A learned potential's quench, last relaxed in r²SCAN+rVV10 by our DFT code.", "cubic_cell_side_angstrom": 11.212, "positions_angstrom": {"Hf": [[2.71, 7.66, 2.42], [4.12, 3.17, 10.76], [8.87, 5.71, 7.56], [3.48, 4.27, 7.94], [8.4, 8.8, 6.71], [0.36, 10.19, 9.14], [5.51, 10.64, 1.43], [11.15, 9.28, 1.72], [7.79, 7.76, 1.51], [8.35, 3.46, 4.73], [5.5, 8.55, 3.87], [5.86, 0.44, 6.55], [8.12, 6.6, 4.52], [6.51, 8.62, 9.49], [3.64, 9.54, 7.14], [6.49, 3.47, 7.54], [11.2, 4.28, 5.62], [5.11, 5.52, 2.49], [3.62, 11.21, 3.84], [5.07, 2.87, 4.5], [6.2, 0.43, 9.83], [11.07, 6.8, 3.81], [1.98, 1.11, 0.87], [2.12, 3.82, 2.58], [2.8, 5.63, 4.85], [6.89, 2.39, 1.86], [3.16, 0.55, 9.26], [1.35, 6.64, 7.63]], "La": [[9.88, 4.26, 1.65], [3.3, 7.52, 10.43], [0.42, 9.51, 5.69], [11.19, 1.19, 3.45], [9.36, 0.62, 0.15], [9.16, 0.91, 7.34], [7.03, 5.12, 10.62], [10.67, 7.02, 10.55], [0.55, 3.67, 9.52], [8.06, 11.02, 3.84], [5.58, 6.59, 6.69], [2.0, 1.69, 6.38]], "N": [[4.78, 11.0, 8.22], [6.79, 6.68, 2.87], [10.76, 5.76, 8.35], [4.64, 9.96, 5.4], [6.85, 8.02, 5.4], [3.91, 6.51, 1.19], [7.51, 5.17, 5.97], [0.84, 6.22, 5.6], [3.79, 4.22, 3.56], [9.68, 3.05, 6.24], [5.18, 4.2, 9.12], [4.14, 6.94, 4.04], [9.81, 7.75, 2.3], [1.56, 5.84, 2.99], [1.92, 10.82, 7.75], [9.7, 5.07, 4.09], [4.19, 1.19, 11.03], [4.71, 3.89, 6.34], [1.07, 3.24, 4.3], [7.54, 10.64, 6.26], [5.48, 1.05, 3.02], [6.84, 9.45, 2.4], [9.62, 7.78, 5.42], [6.64, 7.46, 11.02], [7.75, 7.37, 8.15], [3.97, 9.58, 2.59], [6.8, 1.6, 8.21], [6.97, 0.77, 0.53], [8.63, 2.16, 3.08], [2.81, 2.51, 8.95]], "O": [[4.73, 8.16, 8.38], [8.84, 6.06, 0.49], [2.42, 3.32, 0.55], [3.23, 6.03, 6.84], [0.13, 2.03, 1.0], [1.77, 10.99, 10.51], [8.03, 4.32, 8.64], [8.21, 3.26, 0.49], [2.36, 5.6, 9.21], [5.24, 9.87, 10.71], [10.15, 9.75, 7.67], [0.97, 8.55, 3.47], [2.17, 8.31, 6.65], [4.11, 1.34, 5.47], [10.55, 9.6, 10.92], [5.48, 3.9, 0.96], [9.8, 10.74, 2.19], [1.44, 3.91, 7.1], [1.78, 0.04, 4.74], [1.52, 8.09, 0.79], [0.13, 4.96, 0.03], [7.67, 10.3, 9.49], [6.79, 2.24, 5.63], [10.14, 0.09, 5.2], [6.51, 3.88, 3.44], [1.1, 8.18, 9.09], [2.68, 1.67, 2.68], [1.22, 10.87, 1.96], [10.61, 0.88, 9.27]]}}, "density": {"method": "The volume that VASP's r²SCAN+rVV10 gave after the learned potential's quench.", "known_error": "It was 4% from the measured density (root mean square) in 45 oxide glasses and dense films.", "g_per_cm3": 8.89}, "thermal_conductivity": {"method": "Calculated by the harmonic theory of Allen and Feldman, in r²SCAN+rVV10 without spin, by our plane-wave PAW DFT code. That relaxed the cell's atoms again at its volume, to 0.003 eV/Å, and found its force constants by perturbation theory, at 500 eV and Γ. They were interpolated to 4×4×4 wavevectors, with the long-ranged forces of the Born charges. A mode's diffusivity sums its couplings to the others by the heat flux, and we gave that sum's delta function a Gaussian's standard deviation of 1 meV, which is four spacings of the lower half of the modes. The modes have Bose–Einstein statistics, and the structure is frozen at every temperature. Anharmonicity, the long free paths of sound waves, any electrons' heat and a film's interfaces are left out.", "known_error": "It usually reads low, and it failed its check on films. For about 55 bulk oxide glasses at room temperature, it gave a median 0.8 of the measured value, and 0.65 to 1.1 for eight in ten. About a quarter of those were measured as diffusivities, which we multiplied by our own heat capacities. For 19 oxide and nitride films the median was 0.8 too, but that range was 0.5 to 1.6, and it predicted the changes between one laboratory's films no better than assuming none. In–Zn and In–Ga–Zn oxides read 0.45 to 0.75, and no oxide of Hf or Zr could be checked. Other temperatures are nearly unchecked, and the cold values can be much lower still, as Si₃N₄'s was at 100 K.", "at_300_k_w_per_m_k": 0.802, "along_x_y_and_z_at_300_k_w_per_m_k": [0.798, 0.792, 0.815], "by_temperature_w_per_m_k": {"100 K": 0.426, "150 K": 0.568, "200 K": 0.674, "250 K": 0.749, "300 K": 0.802, "400 K": 0.866, "500 K": 0.902, "600 K": 0.923}}, "dielectric_response": {"method": "Perturbation theory in r²SCAN+rVV10 by our DFT code, on a shifted 2×2×2 mesh, with the ions' part from the harmonic modes at Γ. One soft mode can dominate that part in a cell.", "known_error": "These weren't themselves checked against measurements. In 356 oxide cells both constants were a median 2% above those of a method in VASP, whose static constant erred by about 25% against measured oxides. That one was 1.6 to 1.8 times too high for five of nine films with much La or Zr, and only 0.4 to 0.6 of the four highest measured constants, those of Nb₂O₅, SrTa₂O₆, LaLuO₃ and a bismuth borate.", "electronic_dielectric_constant": 6.01, "static_dielectric_constant": 27.4, "mean_born_charges_e": {"Hf": 4.71, "La": 4.27, "N": -3.36, "O": -2.84}}, "run_times": ["r²SCAN+rVV10 relaxation, perturbation theory with a field and Allen–Feldman sums in our DFT code (99 atoms): 1,020 s on 16 vCPUs (AMD EPYC)."]}